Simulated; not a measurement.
{"formula": "Lu2CuB4O10", "space_group": "P2_1/c", "property": "electronic permittivity and Born charges", "method": {"name": "HSE06 perturbation theory, with the ions held, on the structure from r²SCAN, in its magnetic order", "program": "dft", "known_error": "In our tests of HSE06 on 15 magnetic insulators, beside four in which it gave no value or didn't finish, the electronic permittivity was typically 6% from the measured one, and no crystal's mean error was much over 10%, except in two compounds of Eu, whose values were 20 and 51% too high."}, "notes": ["The indices and the reflectance, at normal incidence, hold well below the gap and above the vibrations, and the polarisability is by Clausius and Mossotti's relation. A single permittivity is a mean over directions, and the single index and the reflectance follow from the mean electronic permittivity. The principal indices are listed lowest first, and the birefringence is their spread.", "Tensors have x along a and y in the plane of a and b, and a Born tensor is that of the atom at its site's listed position, with a row for each direction of the field. An element's sites are numbered in the structure's order.", "The structure's stability wasn't tested in HSE06.", "The remaining notes are on the crystal's structure and ground state.", "r²SCAN can choose the wrong magnetic order, or give one to a crystal that really has none."], "caution": "Some of these results are doubtful; see the notes after them.", "structure": {"cell": {"a": 4.525, "b": 7.176, "c": 9.25, "beta": 89.8}, "sites": [["Lu", "4e", 0.0023, 0.1029, 0.3352], ["Cu", "2a", 0, 0, 0], ["B", "4e", 0.4632, 0.7307, 0.9201], ["B", "4e", 0.4695, 0.0974, 0.8368], ["O", "4e", 0.214, 0.5898, 0.6663], ["O", "4e", 0.2312, 0.6088, 0.9597], ["O", "4e", 0.3215, 0.5897, 0.3612], ["O", "4e", 0.3374, 0.164, 0.6984], ["O", "4e", 0.3537, 0.2214, 0.9519]], "relaxed_in": "r²SCAN", "starting_structure": "a measured one from the Crystallography Open Database"}, "values": {"electronic_permittivity": 3.48, "refractive_index": 1.87, "principal_refractive_indices": [1.835, 1.874, 1.888], "birefringence": 0.053, "reflectance_below_the_gap": 0.091, "electronic_polarisability_Å3_per_formula_unit": 16.2, "electronic_permittivity_tensor": [[3.51, 0, 0], [0, 3.37, 0], [0, 0, 3.56]], "born_charges_e": [{"site": "Lu", "mean": 3.73, "tensor": [[3.51, 0.1, 0.04], [-0.09, 3.75, 0.12], [0.03, 0.19, 3.92]]}, {"site": "Cu", "mean": 2.01, "tensor": [[2.28, -0.04, -0.08], [-0.13, 1.72, -0.15], [-0.03, -0.12, 2.03]]}, {"site": "B1", "mean": 2.68, "tensor": [[2.68, 0.12, 0], [0.1, 2.7, -0.02], [-0.15, 0.08, 2.65]]}, {"site": "B2", "mean": 2.41, "tensor": [[2.71, 0.24, -0.12], [-0.02, 2.22, -0.03], [0.13, -0.06, 2.31]]}, {"site": "O1", "mean": -1.92, "tensor": [[-2.43, -0.03, -0.03], [-0.12, -1.67, 0.06], [-0.13, 0.14, -1.66]]}, {"site": "O2", "mean": -2.08, "tensor": [[-2.08, -0.66, 0.29], [-0.76, -2.05, -0.09], [0.36, -0.11, -2.11]]}, {"site": "O3", "mean": -1.93, "tensor": [[-1.76, 0.09, -0.03], [-0.1, -2.37, -0.24], [-0.06, -0.2, -1.65]]}, {"site": "O4", "mean": -1.95, "tensor": [[-1.85, -0.21, 0.22], [-0.13, -1.67, 0.36], [0.15, 0.33, -2.33]]}, {"site": "O5", "mean": -1.94, "tensor": [[-1.92, 0.05, -0.34], [0.07, -1.78, -0.3], [-0.3, -0.33, -2.14]]}]}, "ground_state": {"method": "r²SCAN", "program": "dft", "energy_above_hull_meV_per_atom": 0, "magnetic_order": "ferromagnetic", "kind_of_order_is_decided_in_this_method": false}, "notes_on_the_results": {"notes": ["Where the gap without exact exchange is narrow or closed, as it is here, HSE06's electronic permittivity can be far off.", "The remaining notes are on the crystal's structure and ground state.", "The magnetic order is undecided, since the lowest states are too close to rank with confidence.", "Without a U, the gap in r²SCAN of a compound with moments on an open d shell can be several times too narrow."]}, "run_times": {"this_property": ["HSE06 single point (34 atoms, 36 k-points, spin-polarised): 3.1 min on 16 vCPUs (Intel Xeon).", "HSE06 DFPT permittivity and Born charges with their ground state (34 atoms, 36 k-points, further k-points of its own for the field's response, spin-polarised): 19 min on 32 vCPUs (Intel Xeon).", "Together these used 11 vCPU-hours."]}}